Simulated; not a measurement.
{"formula": "Mg30ZnFeO32", "space_group": "P4/mmm", "property": "lattice thermal conductivity", "of": {"temperature_K": 600}, "method": {"name": "the phonons' Boltzmann equation with three-phonon, four-phonon and isotope scattering but none by spins, and wave-like tunnelling between branches, on forces from r²SCAN+U", "program": "The DFT code, phono3py 4.13 and FourPhonon 1.3, with our own scripts for the force constants", "known_error": "In our test of r²SCAN near 300 K on 44 crystals that are bonded in three dimensions, it lay typically 13% above single crystals' measured values and 50% above polycrystals', and one in ten was off by a factor of 2. None of those was a metal or a magnet, or held hydrogen."}, "notes": ["Mg and Zn are ordered here on sites with like surroundings, over which a real sample may mix them at random. The conductivity is the ordered model's. Scattering by disorder is left out, so the disordered alloy's may be several times lower, above all where it mixes unlike masses.", "The conductivity is a mean over directions, for the perfect lattice as it is at 0 K, whether or not that survives to this temperature.", "The force constants were fitted to the forces in 22 randomly displaced supercells, with Born charges found by perturbation theory with PBEsol+U, on the crystal as relaxed in that, with a U of 3.5 eV on Fe.", "The forces are those of the ferromagnetic state that was calculated, at 0 K. Heat that the spins carry is left out, and so is their scattering of phonons. That scattering would lower the lattice's part, above all where the spins are disordered. In our test at 300 K, MnF₂, MnO and MnTe, and NiO and Fe₂O₃ with a U, came out at 0.7 to 1.4 times their measured conductivities, but Cr₂O₃ at 3.4 times.", "The strongest bonds set the cubic forces' share, which says little of a loosely held atom.", "The carriers' medians are weighted by the heat that each mode carries, and that of the free path needn't be the product of the other two. These medians follow whichever modes still carry the heat, so more scattering can raise them.", "Branches are counted from the lowest at each wavevector.", "The phonons' mesh has 125 wavevectors, and a listed mode's share of the heat is that of all its equivalent wavevectors together. The modes nearest Γ also stand for the longer waves that the mesh misses, so their shares, and those of the lowest frequencies, depend on the mesh.", "Tunnelling between branches is in the conductivity, and is left out of the shares of the heat and of the medians.", "This cell is nearly made up of copies of a smaller one, whose branches it folds together, so tunnelling's share isn't settled. In our test, on structures that a learned potential relaxed and with its forces, practically pure MgO, Si and AlN in cells of 16 to 64 atoms got 11 to 25% less conductivity than in their own cells, and up to 22% of it counted as tunnelling, against under 1%.", "An element's sites are numbered in the order in which the structure lists them.", "The heat capacity and the diffusivity too are the vibrations' alone.", "Wavevectors q are in the reciprocal axes of the conventional cell.", "The remaining notes are on the crystal's structure and ground state.", "In our tests on oxides, the gap in r²SCAN with a U missed measured ones by 0.5 eV on average, and was about as often too wide as too narrow.", "r²SCAN+U can choose the wrong magnetic order, or give one to a crystal that really has none."], "caution": "Some of these results are doubtful; see the notes after them.", "structure": {"cell": {"a": 8.43, "c": 8.41}, "sites": [["Mg", "1a", 0, 0, 0], ["Mg", "1b", 0, 0, 0.5], ["Mg", "2e", 0, 0.5, 0.5], ["Mg", "2f", 0, 0.5, 0], ["Mg", "4j", 0.25, 0.25, 0], ["Mg", "4k", 0.2503, 0.2503, 0.5], ["Mg", "8s", 0.2499, 0, 0.2502], ["Mg", "8t", 0.2488, 0.5, 0.2501], ["Zn", "1c", 0.5, 0.5, 0], ["Fe", "1d", 0.5, 0.5, 0.5], ["O", "2g", 0, 0, 0.2496], ["O", "2h", 0.5, 0.5, 0.2528], ["O", "4i", 0, 0.5, 0.249], ["O", "4l", 0.2498, 0, 0], ["O", "4m", 0.2492, 0, 0.5], ["O", "4n", 0.2478, 0.5, 0], ["O", "4o", 0.2431, 0.5, 0.5], ["O", "8r", 0.2505, 0.2505, 0.2498]], "relaxed_in": "r²SCAN+U (U = 2.5 eV on Fe)", "starting_structure": "a calculated one from the Materials Project"}, "values": {"conductivity_W_per_m_K": 13, "conductivity_by_axis_W_per_m_K": {"a": 13, "b": 13, "c": 14}, "isotopically_pure_conductivity_W_per_m_K": 13, "conductivity_in_100_nm_grains_W_per_m_K": 7.9, "conductivity_by_axis_within_one_100_nm_grain_W_per_m_K": {"a": 7.8, "b": 7.8, "c": 8.2}, "frequency_below_which_heat_is_carried_in_100_nm_grains_cm-1": {"50%": 144, "90%": 438}, "percent_of_heat_by_the_lowest_three_branches_in_100_nm_grains": 48, "lattice_thermal_diffusivity_mm2_per_s": 3.2, "isochoric_heat_capacity_MJ_per_m3_K": 4.1, "heat_carriers": {"median_free_path_nm": 94, "median_speed_km_per_s": 5.9, "median_lifetime_ps": 17, "percent_of_heat_capacity_that_carries_half_the_heat": 0.13}, "frequency_below_which_heat_is_carried_cm-1": {"50%": 70, "90%": 347}, "percent_of_heat_by_frequency_cm-1": {"0 to 50": 35, "50 to 100": 24, "100 to 150": 17, "150 to 200": 2, "200 to 250": 3, "250 to 300": 4, "300 to 350": 5, "350 to 400": 3, "400 to 450": 2, "over 450": 5}, "percent_of_heat_by_branch": {"1": 22, "2": 43, "3": 8, "4": 2, "5": 1, "6": 0, "7 to 192": 24}, "modes_that_carry_the_most_heat": [{"branch": 2, "at": "q = (1/5, 0, 0)", "equivalent_wavevectors": 4, "frequency_cm-1": 49, "speed_km_per_s": 6.1, "lifetime_ps": 83, "percent_of_heat": 12.7}, {"branch": 1, "at": "q = (1/5, 0, 0)", "equivalent_wavevectors": 4, "frequency_cm-1": 48, "speed_km_per_s": 5.9, "lifetime_ps": 74, "percent_of_heat": 10.5}, {"branch": 2, "at": "q = (1/5, 0, 1/5)", "equivalent_wavevectors": 8, "frequency_cm-1": 69, "speed_km_per_s": 6.1, "lifetime_ps": 37, "percent_of_heat": 9.7}, {"branch": 2, "at": "q = (0, 0, 1/5)", "equivalent_wavevectors": 2, "frequency_cm-1": 50, "speed_km_per_s": 6.2, "lifetime_ps": 76, "percent_of_heat": 5.9}, {"branch": 1, "at": "q = (0, 0, 1/5)", "equivalent_wavevectors": 2, "frequency_cm-1": 50, "speed_km_per_s": 6.2, "lifetime_ps": 76, "percent_of_heat": 5.9}, {"branch": 2, "at": "q = (1/5, 1/5, 0)", "equivalent_wavevectors": 4, "frequency_cm-1": 70, "speed_km_per_s": 6.1, "lifetime_ps": 39, "percent_of_heat": 5.0}, {"branch": 3, "at": "q = (1/5, 0, 1/5)", "equivalent_wavevectors": 8, "frequency_cm-1": 106, "speed_km_per_s": 9.0, "lifetime_ps": 4.2, "percent_of_heat": 2.4}, {"branch": 2, "at": "q = (2/5, 0, 1/5)", "equivalent_wavevectors": 8, "frequency_cm-1": 106, "speed_km_per_s": 5.6, "lifetime_ps": 11, "percent_of_heat": 1.9}], "heat_capacity_weighted_anharmonic_linewidth_percent_of_frequency": 2.4, "cubic_forces_at_classical_thermal_displacements_percent_of_harmonic": 18, "four_phonon_percent_of_heat_carrying_phonons_scattering": 8, "tunnelling_percent_of_conductivity": null}, "ground_state": {"method": "r²SCAN+U", "program": "dft", "energy_above_hull_meV_per_atom": 5, "magnetic_order": "ferromagnetic", "kind_of_order_is_decided_in_this_method": false}, "notes_on_the_results": {"notes": ["Those differ slightly, which adds to the error of any difference between the runs, and can by itself fail a check.", "The conductivity would be 8% higher without four-phonon scattering, and unchanged in the relaxation-time approximation.", "Our own correction for the longest sound waves, which phono3py's mesh samples poorly, gives 18% of the conductivity.", "The grains' walls are taken to scatter every phonon. The conductivity in grains includes 2.9 W/(m K) of tunnelling, which was calculated again with the walls' scattering added to the modes' widths. The values by axis within one grain include tunnelling.", "Tunnelling isn't calculated again for the mean values without four-phonon scattering and with one isotope of each element, but is held at 2.9 W/(m K).", "By the fitted force constants, the lowest optical mode at Γ is 162 cm⁻¹, moving the atoms mostly along c, with 69% of its kinetic energy on Zn and 13% on Mg; and the lowest mode of the waves that double the cell, at X, is 112 cm⁻¹, moving the atoms mostly perpendicular to c, with 41% of its kinetic energy on Mg (18% on Mg8), 29% on O, 18% on Zn and 11% on Fe. A mode can be low because its atoms are heavy, so these shares needn't show which atom is held most loosely.", "A separate calculation of its harmonic spectrum, by frozen waves, found no imaginary mode at its own wavevectors.", "The remaining notes are on the crystal's structure and ground state.", "The lowest calculated mixture of competing phases rests on the fitted energy of Fe, with which that metal's compounds are usually off by 0.1 eV for each of its atoms, and seldom by over 0.3. Alloys and other metal-rich compounds of Fe are left out in r²SCAN+U, and one of them might lower the mixture.", "The magnetic order is undecided, since the lowest states are too close to rank with confidence. The spins lie 8.4 Å or more apart and hardly couple, so they would be paramagnetic at all but the lowest temperatures."]}, "run_times": {"this_property": ["Drawing of randomly displaced supercells: 6 s on 4 vCPUs (Intel Xeon).", "r²SCAN+U single point, 24 runs (spin-polarised): from 55 s (192 atoms, 2 k-points) to 13 min (192 atoms, 4 k-points) on 16 vCPUs, summing to 1.8 h.", "r²SCAN+U single point, with its SCF unconverged, 2 runs (256 atoms, 2 k-points, spin-polarised): 19 to 55 min each on 16 vCPUs.", "r²SCAN+U single point, 2 runs (256 atoms, 2 k-points, spin-polarised): 50 to 74 min each on 32 vCPUs (Intel Xeon).", "PBEsol+U single point, 3 runs (64 atoms, spin-polarised): from 9 s to 32 s (both of those: 3×3×3 k-mesh) on 16 vCPUs, summing to 59 s.", "PBEsol+U search for the lowest filling of the orbitals (64 atoms, 4 k-points, spin-polarised, light settings): 80 s on 4 vCPUs (AMD EPYC).", "PBEsol+U relaxation (64 atoms, 3×3×3 k-mesh, spin-polarised, 5 steps): 23 s on 16 vCPUs (AMD EPYC).", "PBEsol+U single point with band energies, 2 runs (64 atoms, 5×5×5 k-mesh, spin-polarised): 32 s (bands at 24 k-points) and 44 s (bands at 52 k-points) on 16 vCPUs (AMD EPYC).", "PBEsol+U DFPT permittivity and Born charges with their ground state (64 atoms, 36 k-points, further k-points of its own for the field's response, spin-polarised): 4.2 min on 16 vCPUs (AMD EPYC).", "phono3py and FourPhonon, phonon Boltzmann transport with three-phonon scattering and randomly sampled four-phonon processes, after a fit of force constants to given forces (64 atoms, 125 three-phonon q-points): 20 min on 16 vCPUs (AMD EPYC).", "Together these used 122 vCPU-hours."]}}